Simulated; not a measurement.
{"formula": "BaZnF4", "space_group": "Cmc2_1", "property": "core-level binding energy in X-ray photoemission", "of": {"line": "Zn 2p3/2"}, "method": {"name": "HSE06 without the valence electrons' spin–orbit coupling, with a core electron taken out of one atom in a supercell of 72 atoms, and the valence electrons relaxed (ΔSCF)", "program": "dft", "known_error": "In our tests without moments, this calculation in HSE06 put 15 measured lines of elements past Ti too low by 0.4 to 2.8 eV, so only differences between one element's crystals should be set against measurements."}, "notes": ["The hole leaves the supercell charged. The DFT code adds 0.85 eV for its periodic images, with the electrons' permittivity of 2.4 to 2.5 that it gives in r²SCAN.", "Counted from the valence band's top, an energy tells as much of that top as of the atom's charge, and a spectrum that is counted from the Fermi level would lie higher.", "The energies are the calculation's own, with no measured line to set their scale. In the supercell, the DFT code's search for a lower state of the electrons was off. Satellites, vibrations and surfaces are left out.", "The remaining notes are on the crystal's structure and ground state.", "The gap of a halide in r²SCAN is typically 25 to 35% too narrow, by our tests."], "structure": {"cell": {"a": 4.212, "b": 14.497, "c": 5.823}, "sites": [["Ba", "4a", 0, 0.1463, 0], ["Zn", "4a", 0, 0.4122, 0.0375], ["F", "4a", 0, 0.0777, 0.5483], ["F", "4a", 0, 0.3012, 0.2394], ["F", "4a", 0, 0.3312, 0.767], ["F", "4a", 0, 0.4718, 0.3615]], "relaxed_in": "r²SCAN", "starting_structure": "a measured one from the Crystallography Open Database"}, "values": {"binding_energy_from_the_valence_band_top_eV": 1015.62, "counted_from": "the valence band's top"}, "ground_state": {"method": "r²SCAN", "program": "dft", "energy_above_hull_meV_per_atom": 2, "magnetic_order": "none"}, "notes_on_the_results": {"notes": ["The same calculation in plain r²SCAN gives 1022.12 eV. Part of that difference is the core's own, and alike in all of the element's crystals."]}, "run_times": {"this_property": ["HSE06 single point (12 atoms, 24 k-points): 13 s on 16 vCPUs (AMD EPYC).", "r²SCAN DFPT permittivity and Born charges with their ground state (12 atoms, 48 k-points, further k-points of its own for the field's response): 11 s on 16 vCPUs (AMD EPYC).", "pydefect, image-charge correction: 2 s on 4 vCPUs (AMD EPYC).", "HSE06 ΔSCF core-level binding energy from a ground state and a spin-polarised core-hole run (72 atoms, 4 k-points): 17 min on 32 vCPUs (AMD EPYC).", "r²SCAN single point (12 atoms, 24 k-points): 7 s on 4 vCPUs (AMD EPYC).", "r²SCAN ΔSCF core-level binding energy from a ground state and a spin-polarised core-hole run (72 atoms, 4 k-points): 72 s on 16 vCPUs (AMD EPYC).", "Together these used 9.3 vCPU-hours."]}}